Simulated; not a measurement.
{"formula": "TmZn", "space_group": "Pm-3m", "property": "the elastic constants, and the bulk, shear and Young's moduli", "method": {"name": "small strains, starting from the crystal as relaxed in vdW-DF2", "program": "VASP 6.6.1", "run_in": "vdW-DF2", "as_run": ["VASP strained the relaxed crystal, in vdW-DF2."], "in_general": "The cell is strained slightly along each independent direction, its atoms are relaxed, and the elastic constants are read from the stresses, in the ground state's own method and magnetic order. The moduli are Hill's means for a dense polycrystal at 0 K. They say how a perfect crystal gives at first, and nothing of when it yields or breaks. Our DFT code, VASP or ABINIT gives the forces and stresses, and our own scripts fit the constants to them. Outside our DFT code they also relax the atoms, and they correct VASP's stress for its cutoff.", "caveats": ["Our PAW files hold the 4f electrons of Tm in the core, as those of a trivalent ion, so its 4f moments and levels are left out unless a method treats that shell by name."]}, "notes": ["VASP strained the relaxed crystal, in vdW-DF2."], "values": {"bulk_modulus_in_GPa": 58, "shear_modulus_in_GPa": 27, "Young's_modulus_in_GPa": 70}, "structure": {"cell": {"a": 3.595}, "sites": [["Tm", "1a", 0, 0, 0], ["Zn", "1b", 0.5, 0.5, 0.5]], "relaxed_in": "vdW-DF2", "starting_structure": "a measured one from the Crystallography Open Database"}, "notes_on_the_results": {"notes": ["Elastic constants in GPa (atoms relaxed under strains of about 2%): C₁₁ = 82.2, C₁₂ = 45.4, C₄₄ = 35.2.", "A polycrystal, by Hill's mean: bulk modulus 57.6 GPa, shear modulus 27.1 GPa, Young's modulus 70.4 GPa, Poisson's ratio 0.30."]}, "run_times": {"this_calculation": ["The learned potential PET-OMat, finite-difference Hessian to precondition DFT's relaxation, 2 runs (2 atoms): 1 s each on 4 vCPUs (Intel Xeon).", "VASP, vdW-DF2 relaxation in a fixed cell for the elastic constants, 2 runs (2 atoms, 23×23×23 k-mesh, 1 step): 2.4 to 2.5 min each on 16 vCPUs (AMD EPYC).", "Together these used 78 vCPU-minutes."]}}